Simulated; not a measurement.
{"material": "amorphous Nb₀.₈Zr₀.₂O₂.₄ on monolayer WSe₂", "family": "amorphous insulators on monolayer channels", "design": {"channel": "WSe2", "host": "Nb", "guest": "Zr", "share": 0.2, "nitrogen": 0}, "what": "one cell of amorphous Nb₀.₈Zr₀.₂O₂.₄", "formula": "Nb24Zr6O72", "method": "Quenched from the melt with the learned potential PET-MAD, which also gave the vibrations, and relaxed with its cell in r²SCAN (our DFT code). The gap with vibrations is from one snapshot, so its difference from the gap at rest is noisy. A gap is at Γ. It passes over one filled level for every 20 anions, and up to as many empty ones that are spread over fewer than ten atoms. Our DFT code is version 0.2.0, and VASP is version 6.6.1, in our patched build r10. PET-MAD gives forces in two ways, as the gradient of its energy and by a quicker direct prediction, which needn't agree with it. This cell was quenched with the gradient, and the glasses in the method's own check against measurements with the direct forces. The optical permittivity is from r²SCAN in VASP.", "check_against_measurements": {"summary": "This method failed its check, against 20 barriers for holes by photoemission on MoS₂ and WS₂ of one or more layers. A change of insulator was 1.31 eV off (root mean square), where 0.5 was allowed and predicting no change gives 1.28. The values were 1.0 eV off, and the worst, one each of TiO₂ and ZnO, 2.5 eV. Three changes of channel on silica were 0.95 eV off, against 0.57. Six conduction edges by internal photoemission were from 0.4 eV too low to 1.4 eV too high. These figures are from before hydrogen was tethered to the anions in the melt. The channel's gap, which the barrier for electrons subtracts, is unchecked, as are the density, the permittivity and the bonds.", "properties": {}}, "caveats": ["By our own rule, a cell is partly crystallised if its cations' strongest Bragg peak is over half a perfect crystal's. Glassy ones have 0.15 to 0.4 of it, and some lie between.", "The hybrid's gaps of these glasses can miss those of real films by about 2 eV either way. Silica's is 9.9 eV against a measured 8.9 (Afanas'ev and Stesmans, 2000)."], "quench_ps": 13.8, "partly_crystallised": false, "density_g_cm3": 3.96, "optical_permittivity_zz": 4.052, "gap_ev": {"r2scan": 3.527, "hse06": 4.557, "dielectric_dependent_pbe0": 5.292, "dielectric_dependent_pbe0_with_vibrations": 5.001}, "cations": {"Nb": {"anions_around": 5.25, "median_bond_angstrom": 1.935}, "Zr": {"anions_around": 6.0, "median_bond_angstrom": 2.11}}, "largest_force_left_ev_angstrom": 0.054, "structure_from_learned_potential": {"lattice_angstrom": [[11.822, 0.0, 0.0], [0.0, 11.822, 0.0], [0.0, 0.0, 11.822]], "sites_fractional": [["O", 0.0491, 0.3616, 0.8003], ["Nb", 0.6997, 0.9162, 0.2365], ["Nb", 0.9641, 0.1008, 0.4083], ["O", 0.3129, 0.2406, 0.7511], ["Nb", 0.5137, 0.7844, 0.0128], ["O", 0.0913, 0.3552, 0.1654], ["O", 0.6119, 0.1607, 0.2947], ["Nb", 0.4528, 0.3269, 0.4781], ["O", 0.6314, 0.958, 0.3778], ["O", 0.8202, 0.4107, 0.9112], ["Nb", 0.7939, 0.8141, 0.665], ["O", 0.6515, 0.489, 0.1996], ["O", 0.6974, 0.6876, 0.5952], ["O", 0.7316, 0.1294, 0.9632], ["O", 0.303, 0.8138, 0.2745], ["Nb", 0.5455, 0.6012, 0.2744], ["O", 0.3711, 0.2002, 0.5169], ["O", 0.4688, 0.699, 0.5996], ["Nb", 0.2026, 0.3662, 0.7714], ["O", 0.4434, 0.3003, 0.3197], ["O", 0.8962, 0.523, 0.7519], ["Nb", 0.6524, 0.1137, 0.4467], ["O", 0.6172, 0.2781, 0.4632], ["O", 0.1143, 0.7801, 0.3814], ["O", 0.7517, 0.8903, 0.5348], ["O", 0.7862, 0.3476, 0.3161], ["O", 0.0216, 0.7577, 0.1614], ["O", 0.729, 0.3295, 0.7157], ["O", 0.2274, 0.337, 0.9329], ["O", 0.2511, 0.512, 0.7398], ["Nb", 0.5823, 0.6723, 0.7257], ["O", 0.0573, 0.2172, 0.4436], ["Zr", 0.877, 0.1354, 0.0764], ["O", 0.1573, 0.824, 0.6163], ["O", 0.0501, 0.5322, 0.5533], ["O", 0.9439, 0.185, 0.2463], ["O", 0.7815, 0.0307, 0.1718], ["Zr", 0.3478, 0.5777, 0.6124], ["O", 0.5192, 0.1121, 0.7905], ["Nb", 0.9691, 0.8078, 0.2997], ["O", 0.4841, 0.523, 0.7098], ["O", 0.0158, 0.0122, 0.5346], ["O", 0.5205, 0.6634, 0.1292], ["O", 0.9321, 0.6463, 0.9698], ["O", 0.2356, 0.6439, 0.49], ["Zr", 0.456, 0.1809, 0.186], ["Nb", 0.9388, 0.0446, 0.8152], ["O", 0.9189, 0.3358, 0.6029], ["O", 0.9283, 0.0072, 0.9638], ["Nb", 0.8845, 0.3657, 0.768], ["Nb", 0.0318, 0.6021, 0.096], ["O", 0.5015, 0.308, 0.6505], ["Nb", 0.0419, 0.3763, 0.5223], ["O", 0.52, 0.7021, 0.8699], ["O", 0.602, 0.8385, 0.6893], ["Nb", 0.1581, 0.9749, 0.6093], ["O", 0.295, 0.2093, 0.1354], ["O", 0.7077, 0.5688, 0.9962], ["Zr", 0.0509, 0.6987, 0.5294], ["O", 0.5977, 0.7178, 0.3619], ["O", 0.1401, 0.5532, 0.0131], ["O", 0.7538, 0.7272, 0.8103], ["O", 0.3784, 0.8328, 0.0177], ["O", 0.9794, 0.9671, 0.3125], ["Zr", 0.592, 0.8195, 0.514], ["Nb", 0.5951, 0.0642, 0.9257], ["O", 0.9027, 0.1943, 0.8065], ["O", 0.5611, 0.4684, 0.3857], ["Nb", 0.9342, 0.355, 0.2363], ["O", 0.1457, 0.5944, 0.2434], ["Nb", 0.168, 0.2681, 0.0633], ["Nb", 0.6312, 0.3469, 0.2974], ["O", 0.4339, 0.885, 0.4698], ["Nb", 0.5926, 0.396, 0.7567], ["Nb", 0.3365, 0.94, 0.3669], ["Nb", 0.8133, 0.5936, 0.8803], ["O", 0.3865, 0.596, 0.3061], ["O", 0.2186, 0.9989, 0.4516], ["O", 0.6744, 0.5378, 0.7711], ["O", 0.6008, 0.9101, 0.9304], ["Nb", 0.245, 0.6711, 0.3287], ["O", 0.0525, 0.1707, 0.0315], ["O", 0.807, 0.8052, 0.2493], ["Zr", 0.694, 0.4041, 0.0391], ["O", 0.5819, 0.362, 0.9086], ["O", 0.4992, 0.101, 0.0412], ["O", 0.9232, 0.496, 0.156], ["O", 0.8286, 0.9557, 0.7468], ["Nb", 0.4128, 0.1474, 0.6731], ["O", 0.3086, 0.0272, 0.6612], ["O", 0.5589, 0.0824, 0.5644], ["O", 0.5882, 0.8741, 0.1428], ["O", 0.1673, 0.334, 0.6108], ["O", 0.5825, 0.3023, 0.1412], ["O", 0.9995, 0.4119, 0.3664], ["O", 0.9388, 0.7592, 0.6452], ["O", 0.0853, 0.0202, 0.7507], ["O", 0.3616, 0.45, 0.5103], ["O", 0.814, 0.1223, 0.4594], ["O", 0.8266, 0.2987, 0.0985], ["O", 0.4058, 0.0465, 0.2788], ["O", 0.9221, 0.7121, 0.4174]]}, "structure_after_r2scan": {"lattice_angstrom": [[11.773, -0.183, -0.056], [-0.183, 11.891, 0.019], [-0.056, 0.019, 11.773]], "sites_fractional": [["O", 0.0491, 0.3594, 0.8022], ["Nb", 0.695, 0.9036, 0.2444], ["Nb", 0.9596, 0.0977, 0.4119], ["O", 0.3129, 0.2411, 0.7547], ["Nb", 0.515, 0.7776, 0.006], ["O", 0.0919, 0.3536, 0.1671], ["O", 0.6102, 0.1723, 0.2918], ["Nb", 0.4476, 0.329, 0.4766], ["O", 0.6271, 0.9658, 0.3804], ["O", 0.8233, 0.409, 0.9127], ["Nb", 0.7998, 0.8151, 0.6572], ["O", 0.6576, 0.4954, 0.2003], ["O", 0.6963, 0.6821, 0.5903], ["O", 0.7241, 0.1315, 0.9708], ["O", 0.3048, 0.8223, 0.2742], ["Nb", 0.5505, 0.6068, 0.271], ["O", 0.3639, 0.2016, 0.5165], ["O", 0.4712, 0.6983, 0.595], ["Nb", 0.2049, 0.3635, 0.7746], ["O", 0.4379, 0.3045, 0.3184], ["O", 0.9002, 0.5192, 0.7494], ["Nb", 0.6473, 0.1221, 0.4437], ["O", 0.6125, 0.2874, 0.4626], ["O", 0.1188, 0.7829, 0.3828], ["O", 0.7622, 0.876, 0.518], ["O", 0.7853, 0.3516, 0.3184], ["O", 0.0268, 0.7589, 0.1601], ["O", 0.727, 0.3246, 0.7181], ["O", 0.2248, 0.3358, 0.9372], ["O", 0.2574, 0.5086, 0.7435], ["Nb", 0.5902, 0.6657, 0.7182], ["O", 0.0538, 0.2148, 0.4473], ["Zr", 0.8677, 0.1316, 0.0833], ["O", 0.1543, 0.8239, 0.6196], ["O", 0.057, 0.5293, 0.5564], ["O", 0.94, 0.1858, 0.2498], ["O", 0.7725, 0.0257, 0.1834], ["Zr", 0.3478, 0.5771, 0.6118], ["O", 0.518, 0.1177, 0.7919], ["Nb", 0.9719, 0.8064, 0.2977], ["O", 0.4895, 0.5206, 0.702], ["O", 0.0111, 0.0111, 0.5401], ["O", 0.5236, 0.6563, 0.1225], ["O", 0.9408, 0.6444, 0.966], ["O", 0.2401, 0.6474, 0.4898], ["Zr", 0.452, 0.1841, 0.1868], ["Nb", 0.9384, 0.0442, 0.8209], ["O", 0.9175, 0.3341, 0.6041], ["O", 0.9144, 0.0048, 0.9684], ["Nb", 0.8855, 0.3619, 0.7708], ["Nb", 0.038, 0.603, 0.0961], ["O", 0.499, 0.3081, 0.648], ["Nb", 0.0424, 0.3747, 0.5246], ["O", 0.5285, 0.7008, 0.8615], ["O", 0.6142, 0.8391, 0.6822], ["Nb", 0.1533, 0.974, 0.6149], ["O", 0.2885, 0.2041, 0.1383], ["O", 0.7131, 0.5684, 0.9917], ["Zr", 0.0536, 0.6951, 0.5277], ["O", 0.6056, 0.7328, 0.3492], ["O", 0.1473, 0.5561, 0.0164], ["O", 0.7616, 0.7232, 0.8032], ["O", 0.377, 0.8141, 0.0084], ["O", 0.9799, 0.966, 0.3161], ["Zr", 0.5905, 0.822, 0.5125], ["Nb", 0.5868, 0.0659, 0.9293], ["O", 0.9002, 0.1911, 0.8082], ["O", 0.559, 0.4766, 0.3825], ["Nb", 0.9336, 0.3541, 0.2363], ["O", 0.149, 0.5978, 0.244], ["Nb", 0.1632, 0.2645, 0.0662], ["Nb", 0.6303, 0.3554, 0.2976], ["O", 0.4315, 0.8876, 0.4751], ["Nb", 0.5938, 0.3931, 0.7561], ["Nb", 0.3332, 0.9453, 0.3735], ["Nb", 0.8205, 0.5927, 0.8749], ["O", 0.3917, 0.6073, 0.3063], ["O", 0.2147, 0.0002, 0.4573], ["O", 0.6792, 0.5335, 0.7679], ["O", 0.5929, 0.9135, 0.9282], ["Nb", 0.2499, 0.6776, 0.3285], ["O", 0.0427, 0.1693, 0.0328], ["O", 0.8112, 0.8033, 0.2454], ["Zr", 0.6963, 0.4067, 0.0399], ["O", 0.5819, 0.3619, 0.9089], ["O", 0.4905, 0.0988, 0.0448], ["O", 0.9271, 0.4937, 0.153], ["O", 0.835, 0.9544, 0.7392], ["Nb", 0.4106, 0.1507, 0.6734], ["O", 0.3061, 0.029, 0.6652], ["O", 0.5552, 0.0904, 0.5629], ["O", 0.5876, 0.8681, 0.1406], ["O", 0.1669, 0.3307, 0.6144], ["O", 0.576, 0.3122, 0.1411], ["O", 0.0024, 0.4091, 0.3676], ["O", 0.9399, 0.7532, 0.6408], ["O", 0.0846, 0.0198, 0.7585], ["O", 0.3582, 0.4505, 0.5084], ["O", 0.8093, 0.1232, 0.4604], ["O", 0.8232, 0.2967, 0.1027], ["O", 0.4063, 0.0551, 0.2906], ["O", 0.9269, 0.7033, 0.4115]]}, "run_times": ["r²SCAN and HSE06 on the channel in our DFT code, 2 runs (3 to 12 atoms): 24 to 45 s each on 16 vCPUs (AMD EPYC, Intel Xeon).", "melt and quench of the film with PET-MAD, 16 runs (131 atoms): 1,866 to 2,802 s each on 4 vCPUs (AMD EPYC).", "relaxation of the sheet on the film with PET-MAD and D3, 16 runs (167 atoms): 266 to 1,051 s each on 4 vCPUs (AMD EPYC).", "r²SCAN+rVV10 relaxation of the stack in our DFT code, 16 runs (167 atoms): 84 to 233 s each on 16 vCPUs (AMD EPYC, Intel Xeon).", "melt, quench and vibrations of the glass with PET-MAD, on its energy's gradient, 6 runs (102 atoms): 3,390 to 3,576 s each on 4 vCPUs (AMD EPYC).", "r²SCAN relaxation of the glass in our DFT code, 6 runs (102 atoms): 230 to 546 s each on 16 vCPUs (AMD EPYC, Intel Xeon).", "levels of the glass in our DFT code, once with HSE06 and twice with dielectric-dependent PBE0, 6 runs (102 atoms): 256 to 378 s each on 16 vCPUs (AMD EPYC, Intel Xeon)."]}